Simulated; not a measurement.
{"formula": "V2Cr4Al3C3", "space_group": "C2/c", "property": "magnetic ground state among collinear orders", "method": {"name": "r²SCAN", "program": "dft", "known_error": "On metals of V to Ni other than oxides and halides in our tests, it told rightly whether a magnet has a net moment or is an antiferromagnet in 82 of 96, made strong magnets' net moments 14% too large on average, and gave moments to 13 of 22 that have no magnetic order. Its competing phases and elements may have used any of our builds. Put on one zero, their energies agreed within 0.13 meV per atom in nine of ten, but about one magnetic run in fifty ended in another state."}, "notes": ["The moments are spins alone, and a site's is that within a sphere whose radius is about 0.4 of its atom's shortest bond.", "A label such as Cr1 counts that element's sites, in the structure's order.", "r²SCAN puts the magnetic metals Cr, Fe and Co too low in energy beside many of their compounds, so one that has been made can seem unstable, most of all where that element is among its competing phases.", "Plain r²SCAN's moments in the antiferromagnetic metals that we tested were about right where the measured ones are large, but 1 to 2 μB too high where those are about 2 μB or less. Plain r²SCAN also gives moments, small or large, to many metals that have no magnetic order."], "caution": "Some of these results are doubtful; see the notes after them.", "values": {"magnetic_order": "antiferromagnetic", "kind_of_order_is_decided_in_this_method": true, "net_moment_μB_per_formula_unit": 0.0, "site_moments_μB": {"V": [0.4, -0.4], "Cr1": [1.28, -1.28], "Cr2": [1.27, -1.27], "Al1": [0.05, -0.05], "Al2": [0.05, -0.05]}, "list_of_orders": [{"order": "the ground state's order (spins opposed in all of the Cr1–Cr2 pairs at 2.71 Å, all of the Cr1–Cr1 pairs at 2.71 Å and all of the Cr2–Cr2 pairs at 2.71 Å)", "energy_meV_per_magnetic_atom": -14.8}, {"order": "spins opposed in all of the Cr1–Cr2 pairs at 2.71 Å, all of the Cr1–Cr1 pairs at 2.71 Å and none of the Cr2–Cr2 pairs at 2.71 Å", "energy_meV_per_magnetic_atom": -5.5}, {"order": "parallel spins", "energy_meV_per_magnetic_atom": 0}]}, "structure": {"cell": {"a": 8.604, "b": 4.966, "c": 13.208, "beta": 102.61}, "sites": [["V", "8f", 0.0547, 0.0841, 0.9134], ["Cr", "8f", 0.1114, 0.4174, 0.0845], ["Cr", "8f", 0.2215, 0.4162, 0.4156], ["Al", "4e", 0, 0.5706, 0.25], ["Al", "8f", 0.1726, 0.0891, 0.2499], ["C", "4c", 0.25, 0.25, 0], ["C", "8f", 0.0837, 0.2511, 0.4999]], "relaxed_in": "r²SCAN", "starting_structure": "a calculated one from the Open Quantum Materials Database"}, "ground_state": {"method": "r²SCAN", "program": "dft", "energy_above_hull_meV_per_atom": 51}, "notes_on_the_results": {"notes": ["By their coarse meshes of k-points, the list's energies can be several meV off.", "Spins are opposed in all of the Cr2–Cr2 pairs at 2.73 Å and in all of the Cr1–Cr1 pairs at 2.73 Å. The spins form (001) layers 2.2 to 4.3 Å apart, two up and two down.", "This is the lowest state found from 59 collinear starts. The list's distances and energies, per Cr, are from rougher runs with fewer k-points, on the structure relaxed from parallel spins. With the two compared states relaxed and with the full k-points, this state lies 18.9 meV per Cr below parallel spins. The list leaves out further states, from +2.6 up."]}}